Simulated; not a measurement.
{"formula": "ZrCr2", "space_group": "Cmcm", "property": "magnetic ground state among collinear orders", "method": {"name": "r²SCAN", "program": "dft", "known_error": "On metals of V to Ni other than oxides and halides in our tests, it told rightly whether a magnet has a net moment or is an antiferromagnet in 82 of 96, made strong magnets' net moments 14% too large on average, and gave moments to 13 of 22 that have no magnetic order. Its competing phases and elements may have used any of our builds. Put on one zero, their energies agreed within 0.13 meV per atom in nine of ten, but about one magnetic run in fifty ended in another state."}, "notes": ["The moments are spins alone, and a site's is that within a sphere whose radius is about 0.4 of its atom's shortest bond.", "A label such as Cr4 counts that element's sites, in the structure's order.", "Moments that are too large can reverse the polarisation's sign, as they do in iron.", "r²SCAN puts the magnetic metals Cr, Fe and Co too low in energy beside many of their compounds, so one that has been made can seem unstable, most of all where that element is among its competing phases.", "In our tests r²SCAN made most magnetic metals' net moments too large, a few by over half. A weak moment can be several times too large, and even a large one may not be real.", "r²SCAN's large moments on Cr made several metals' volumes over 5% too large in our tests."], "caution": "Some of these results are doubtful; see the notes after them.", "values": {"magnetic_order": "ferrimagnetic", "kind_of_order_is_decided_in_this_method": true, "net_moment_μB_per_formula_unit": 0.09, "magnetisation_T": 0.021, "site_moments_μB": {"Cr4": -2.57, "Cr3": 2.6, "Cr1": -2.55, "Cr5": 2.66, "Cr2": -2.52}, "spin_polarisation_at_fermi_level_percent": -1, "list_of_orders": [{"order": "the ground state's order (spins opposed in 2/3 of the Cr–Cr pairs at 2.57 Å, 2/3 at 2.60 Å and 2/3 at 4.50 Å)", "energy_meV_per_magnetic_atom": -126}, {"order": "spins opposed in 2/3 of the Cr–Cr pairs at 2.57 Å, 2/3 at 2.60 Å and 39% at 4.50 Å", "energy_meV_per_magnetic_atom": -112}, {"order": "spins opposed in none of the Cr–Cr pairs at 2.57 Å, 2/3 at 2.60 Å and half at 4.50 Å", "energy_meV_per_magnetic_atom": -56}, {"order": "spins opposed in 2/3 of the Cr–Cr pairs at 2.57 Å, half at 2.60 Å and half at 4.50 Å", "energy_meV_per_magnetic_atom": -36}, {"order": "spins opposed in none of the Cr–Cr pairs at 2.57 Å, half at 2.60 Å and 2/3 at 4.50 Å (1.0 to 2.5 μB on Cr)", "energy_meV_per_magnetic_atom": 0}]}, "structure": {"cell": {"a": 5.386, "b": 8.686, "c": 17.063}, "sites": [["Zr", "8f", 0, 0.1458, 0.1559], ["Zr", "8f", 0, 0.4851, 0.0934], ["Cr", "4a", 0, 0, 0], ["Cr", "4c", 0, 0.6316, 0.25], ["Cr", "8d", 0.25, 0.25, 0], ["Cr", "8f", 0, 0.1862, 0.6245], ["Cr", "8g", 0.2488, 0.8899, 0.25]], "relaxed_in": "r²SCAN", "starting_structure": "a calculated one from the Materials Project"}, "ground_state": {"method": "r²SCAN", "program": "dft", "energy_above_hull_meV_per_atom": 127}, "notes_on_the_results": {"notes": ["By their coarse meshes of k-points, the list's energies can be several meV off.", "The polarisation is averaged over about 0.1 eV, and is negative since it favours the minority spin.", "The crystal's relaxation began in space group P6_3/mmc with 24 atoms in the primitive cell, and didn't keep that symmetry.", "Another structure of this formula, one from the Materials Project in space group I4_1/amd, lies 8 meV per atom below the crystal.", "Spins are opposed in all of the Cr2–Cr5 pairs at 2.50 Å and in all of the Cr1–Cr3 pairs at 2.56 Å.", "This is the lowest state found from 85 collinear starts. The list's distances and energies, per Cr, are from rougher runs with fewer k-points, on one structure from earlier in the search, far from the final one. With the two compared states relaxed and with the full k-points, this state lies 91 meV per Cr below the state without moments. The list leaves out further states, from +5.6 up.", "By our own fit to the orders' energies, the couplings compete. So a non-collinear order, which this search leaves out, is likely to be lower."]}}